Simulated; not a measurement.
{"formula": "La5CoBi2", "space_group": "Pbam", "property": "optical response and colour of a metal", "method": {"name": "r²SCAN+rVV10", "program": "dft", "known_error": "In our tests on 21 metals, its reflectance near 633 nm missed the measured one by 4 percentage points in the median, but by 19 to 28 in copper, TiN and AuAl₂, and in an earlier test by 38 in VN."}, "notes": ["The spectrum is that of independent particles, without local fields or spin–orbit coupling. The free electrons' damping isn't calculated, but taken as 0.1 eV. The transitions between bands are smeared by 0.1 eV, and their lifetimes, which would smooth peaks and dips, are left out.", "A reflectance is a flat surface's at normal incidence, and the colour is that of its mirror reflection in daylight. They and ε are means over polarisations. The film is free-standing and has that mean ε, and the sunlight is AM1.5G. The sphere is far smaller than the wavelength, and a value for a range is a mean over photon energy.", "r²SCAN+rVV10 misplaces the f levels of La, so the transitions from or to them are unreliable.", "The lowest plasmon is taken as the first energy at which ε₁ rises through zero with an ε₂ under 2, or under 5 if that zero is sharp. The strongest peak of energy loss can lie far higher. Over 8 eV ε₁ often grazes zero, so the plasmon can be many eV wide, and another zero could have counted. Its energy hasn't been tested against measurement."], "values": {"unscreened_plasma_energy_of_free_electrons_eV": 1.73, "least_unscreened_plasma_energy_over_polarisations_eV": 1.18, "polarisation_of_plasmon_and_onset": "along c", "lowest_plasmon_eV": 10.83, "interband_onset_eV": null, "reflectance_percent": {"450 nm": 43, "550 nm": 43, "633 nm": 44, "650 nm": 44}, "permittivity_at_633_nm": {"ε1": 5.6, "ε2": 15}, "interband_ε2": {"0.5 eV": 57, "0.75 eV": 38, "1 eV": 28, "1.25 eV": 16, "1.5 eV": 12, "2 eV": 15, "3 eV": 12, "5 eV": 10}, "colour_CIELAB": {"L*": 72, "a*": 0, "b*": 1, "C*": 1}, "sunlight_absorbed_by_an_opaque_piece_percent": 52, "daylight_through_a_10_nm_film_percent": 31, "width_of_hyperbolic_range_eV": 0.0, "absorption_of_a_small_sphere_in_water_um2_per_um3": {"400 to 700 nm": 15, "700 to 1350 nm": 7.5}, "mean_interband_ε2_from_800_to_2500_nm": 28}, "structure": {"cell": {"a": 8.36, "b": 12.666, "c": 4.77}, "sites": [["La", "2a", 0, 0, 0], ["La", "4g", 0.1059, 0.3175, 0], ["La", "4h", 0.2029, 0.5568, 0.5], ["Co", "2c", 0, 0.5, 0], ["Bi", "4h", 0.095, 0.8221, 0.5]], "relaxed_in": "r²SCAN+rVV10", "starting_structure": "a calculated one from the Alexandria database"}, "ground_state": {"method": "r²SCAN+rVV10", "program": "dft", "energy_above_hull_meV_per_atom": 0, "magnetic_order": "none"}, "notes_on_the_results": {"notes": ["The free electrons' plasma energy is 1.73 eV (1.8 along a, 1.2 along b and 2.1 along c). The plasmon is given for light polarised along c, where the crystal conducts best. That polarisation's ε₁ first rises through zero at 1.43 eV, but with an ε₂ of 11 that is too damped to count as a plasmon. The lowest zero that is sharp, or has little loss, is the plasmon at 10.83 eV.", "For light polarised along c, the ε₂ of the transitions between bands is already over 1 at 0.3 eV, the lowest energy that is looked at, so no onset is given. A clear window, in which it stays under 1 just above the plasmon, is looked for only where the plasmon lies under 5 eV.", "At 633 nm, depending on the polarisation, it reflects 46% along a, 48% along b and 38% along c, a contrast of 10 points.", "The absorption of a small sphere of it in water has no strong, clear peak between 0.5 and 5 eV, but rises to 52 μm² per μm³ by 5 eV. The sphere's plasmon needs ε₁ near −3.5 and a small ε₂.", "From 3.67 eV to 4.53 eV, ε₁ is negative for one polarisation and positive for another, and that is the widest of several such stretches. But to count as hyperbolic it has to be larger in size than ε₂ in both, and no such range is 0.05 eV wide. Within that stretch it comes nearest at 4.00 eV, where ε is −0.72 + 11i along a, −0.12 + 11i along b and 0.82 + 11i along c."]}, "run_times": {"this_property": ["r²SCAN+rVV10 single point with independent-particle optics (16 atoms, 120 k-points, 30-point k-mesh for the optics, 369 bands, k·p interpolation between the k-points): 92 s on 16 vCPUs (AMD EPYC)."]}}